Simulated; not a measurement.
{"material": "amorphous SiO₂/largely crystalline HfO₂ with an oxide layer of 50% Gd and 50% Sm", "family": "dipole layers between amorphous silica and largely crystalline hafnia", "design": {"dopant": "Sm", "codopant": "Gd", "share": 50}, "added_cations_1e14_per_cm2": {"Gd": 3.63, "Sm": 3.63}, "method": "Learned potentials made this structure. NEP89 quenched the two films, and PET-MAD relaxed them, and then, with every mass set to 25 u, melted the middle of the stack at 5000 K, held it at 3200 K for 4.5 ps, cooled it to 1400 K in 9 ps and then to 100 K, and relaxed it. r²SCAN in VASP at 420 eV (PAW, Γ point, dipole correction) then relaxed it for up to 12 steps, towards 0.12 eV/Å. Atoms tagged 0 stayed where the potentials put them, and those tagged 2 moved as one body. A threshold shift is the vacuum step of a blank, which is the same stack with a layer of HfO₂, less this stack's. The learned potential is poor for open 4f shells, so it melted Y in place of Gd, and only the DFT relaxation tells the two apart. There Gd is trivalent, with its 4f electrons held in the core, so their levels are left out of the gap. The learned potential is poor for open 4f shells, so it melted Y in place of Sm, and only the DFT relaxation tells the two apart. There Sm is trivalent, with its 4f electrons held in the core, so their levels are left out of the gap. Our DFT code has no PAW file of Eu, Gd or Yb with 4f in the core, so VASP calculated these cells. The undoped ones are our DFT code's.", "check_against_measurements": "This method missed its check: for six elements, differences between mean shifts were 0.32 V off, where 0.25 was allowed and predicting no change gives 0.44. That supports a large change's direction, and not its size. The other quantities are unchecked. Measured with Gd alone, in other stacks: about −0.35 V from a cap of unknown dose, though +0.11 V without the gate's silicon overlayer (Caraveo-Frescas et al., Applied Physics Letters, 2012). No measured shift was compared for Sm.", "limits": "There is no silicon channel, gate metal or fixed charge, and the layer was put at the interface by hand. The potentials have no explicit long-range electrostatics. PET-MAD's energies favour large dipoles more than r²SCAN's do, so it probably exaggerates differences between layers. The slab's free faces can set its gap. The melt's height is fixed by an assumed volume for each oxide, which the added thickness mostly repeats.", "note": "This is one small glass. Its step scatters from glass to glass by 0.6 to 1.2 V, depending on the layer, so only the mean of many is a prediction. A state's shares are of its weight inside VASP's PAW spheres, and another division would give other shares.", "caution": "Some of these results are doubtful; see the notes after them.", "zero_of_the_shifts": "The blank only adds HfO₂ to HfO₂, which should shift nothing, yet its vacuum step lies 0.26 ± 0.05 V from that of the stack with no layer, for an unknown cause. So the zero of these shifts is unsure by about that much, and those from the blank were mostly more negative than the measured ones.", "threshold_shift_of_all_cells_V": {"mean": -0.564, "standard_error": 0.083, "cells": 127, "mean_from_the_stack_with_no_layer": -0.296}, "r2SCAN": {"vacuum_step_hafnia_less_silica_eV": 0.136, "slab_gap_eV": 3.788, "highest_filled_state_shares": {"O": 0.94, "Si": 0.0, "Hf": 0.06, "Gd": 0.0, "Sm": 0.0}, "lowest_empty_state_shares": {"O": 0.2, "Si": 0.01, "Hf": 0.59, "Gd": 0.12, "Sm": 0.08}, "threshold_shift_V": -0.683, "largest_force_left_eV_per_angstrom": 0.248, "dopants": {"Gd": {"effective_coordination_number": 6.05, "oxygen_bond_angstrom": 2.361, "share_of_its_oxygens_on_Si": 0.29, "share_of_its_oxygens_on_Hf": 0.71}, "Sm": {"effective_coordination_number": 5.29, "oxygen_bond_angstrom": 2.303, "share_of_its_oxygens_on_Si": 0.79, "share_of_its_oxygens_on_Hf": 0.26}}, "Si_O_Si_bridges": 40, "oxygens_on_one_Si": 16, "O_O_bonds": 0}, "structure_from_the_learned_potentials": {"cell_angstrom": [10.5, 10.5, 29.0], "elements": "O O Si Si O O O O O Si O O O Si Si Si O O Si O Si O O Si O Si O Si O O O O O O O Si Si O Si O Si Si Si O O O Si Si O Si O O O O Si O O Si O O O O O O Si O O O O O Si O Hf O O O O Hf Hf Hf O O O O O Hf O Hf O Hf O O O O Hf Hf O O Hf O O O Hf Hf Hf O O O O Hf O O Hf O O Hf Hf O O O O O O O O Hf O Hf O O O O Hf O O O Hf Hf O Hf O O Hf O O O Gd O O O O O O Gd Sm O Gd O O Sm Gd O Sm Sm", "tags": "01011100010100111110101100111011011000000010000101000001101110110101001122121222111121212111222212121112122211222112112212211112111212212221121211111111111111111111", "positions_angstrom": [[4.548, 9.423, 6.061], [9.85, 3.492, 9.111], [1.286, 8.733, 8.67], [0.674, 2.614, 9.574], [6.357, 2.015, 12.056], [3.593, 0.578, 10.202], [8.358, 1.677, 8.231], [8.595, 7.397, 7.524], [8.01, 4.345, 7.336], [4.348, 6.783, 9.982], [7.079, 8.586, 5.571], [0.326, 1.862, 10.963], [4.397, 6.359, 8.448], [4.321, 5.8, 6.951], [8.665, 8.956, 15.37], [3.161, 9.609, 10.688], [8.749, 8.514, 9.805], [7.673, 6.079, 12.237], [8.263, 5.056, 11.073], [0.946, 1.65, 8.213], [9.323, 7.241, 8.982], [2.76, 8.645, 7.982], [5.971, 1.233, 9.464], [5.841, 3.382, 11.421], [8.089, 6.135, 5.345], [7.242, 4.876, 5.992], [8.988, 10.372, 11.596], [4.42, 1.787, 9.519], [2.943, 9.506, 12.271], [6.336, 0.711, 5.089], [4.054, 8.369, 10.203], [3.251, 5.89, 10.766], [6.229, 2.314, 7.128], [9.502, 9.993, 14.42], [2.713, 3.778, 12.472], [0.662, 1.818, 6.602], [0.393, 9.435, 5.995], [3.767, 2.085, 8.063], [6.037, 2.273, 5.531], [2.039, 2.406, 6.026], [8.977, 3.139, 7.8], [6.831, 1.205, 8.129], [9.919, 1.085, 14.608], [0.237, 0.528, 5.696], [6.647, 10.227, 7.508], [4.456, 2.57, 5.39], [3.451, 2.866, 6.646], [8.536, 8.845, 11.386], [1.895, 8.942, 5.553], [2.224, 4.712, 11.192], [9.952, 2.892, 6.517], [6.951, 3.549, 5.019], [3.434, 4.455, 6.928], [9.718, 8.455, 5.402], [8.378, 7.651, 5.937], [4.578, 3.143, 10.38], [1.821, 3.746, 9.916], [3.227, 8.516, 6.408], [9.695, 8.057, 12.207], [9.249, 4.089, 11.9], [0.179, 4.514, 14.851], [3.613, 6.975, 6.081], [5.538, 4.487, 12.505], [5.815, 6.576, 10.591], [6.135, 9.835, 6.011], [8.875, 5.928, 9.834], [0.512, 7.299, 8.846], [0.974, 5.416, 11.948], [0.296, 9.447, 7.608], [5.799, 5.492, 6.385], [6.338, 7.043, 12.061], [1.578, 9.409, 10.133], [1.467, 0.204, 22.451], [5.302, 8.958, 21.972], [8.587, 5.559, 17.361], [0.099, 0.207, 23.924], [0.91, 8.776, 17.966], [9.304, 1.953, 23.551], [1.466, 7.204, 22.45], [9.304, 8.952, 23.554], [1.346, 8.116, 13.773], [9.41, 4.283, 19.424], [7.109, 0.276, 20.442], [6.585, 9.132, 18.363], [5.347, 7.207, 23.93], [5.487, 9.365, 16.291], [8.159, 0.203, 23.98], [0.461, 5.447, 19.877], [2.579, 1.954, 22.167], [7.554, 5.414, 19.281], [1.56, 3.855, 20.306], [1.69, 0.195, 20.208], [0.1, 7.206, 23.924], [8.159, 3.704, 23.978], [4.052, 8.952, 23.555], [6.716, 7.204, 22.456], [9.117, 7.23, 19.274], [0.052, 5.459, 21.967], [3.398, 2.104, 16.897], [7.827, 1.954, 22.168], [9.076, 2.065, 13.664], [4.888, 7.612, 16.899], [5.147, 7.519, 18.883], [1.467, 3.704, 22.45], [2.213, 8.76, 19.496], [8.158, 7.203, 23.981], [5.348, 0.206, 23.929], [7.828, 5.455, 22.167], [9.095, 9.247, 16.925], [1.815, 2.057, 19.409], [7.83, 8.953, 22.168], [5.348, 3.706, 23.93], [4.051, 5.453, 23.556], [1.871, 0.876, 17.533], [0.903, 1.118, 13.924], [4.052, 1.952, 23.557], [3.355, 8.064, 13.857], [1.237, 7.239, 20.398], [0.052, 8.958, 21.968], [5.301, 5.458, 21.973], [6.786, 7.218, 20.269], [0.099, 3.705, 23.922], [2.906, 3.704, 23.978], [9.388, 10.308, 19.42], [3.793, 2.224, 18.846], [8.478, 2.109, 19.855], [3.093, 6.364, 14.988], [6.716, 0.203, 22.457], [7.154, 3.68, 20.32], [1.91, 3.509, 17.522], [4.03, 9.434, 14.985], [2.907, 0.203, 23.979], [9.782, 7.174, 17.376], [0.052, 1.958, 21.965], [2.58, 8.954, 22.164], [10.346, 2.03, 18.75], [9.303, 5.454, 23.552], [6.715, 3.704, 22.456], [5.3, 1.959, 21.972], [10.449, 0.142, 17.764], [0.774, 5.87, 17.791], [2.906, 7.203, 23.977], [7.983, 8.995, 19.852], [2.579, 5.454, 22.166], [4.926, 0.727, 16.909], [4.0, 3.727, 15.878], [0.501, 3.286, 13.036], [7.391, 1.833, 18.368], [9.893, 1.47, 16.179], [5.076, 7.103, 13.099], [4.103, 9.373, 19.236], [3.23, 6.929, 18.874], [5.791, 5.616, 18.454], [5.486, 0.779, 19.088], [4.077, 4.703, 13.927], [7.031, 8.524, 11.92], [10.226, 3.806, 16.933], [7.1, 9.136, 15.168], [9.281, 7.446, 15.286], [0.636, 9.799, 12.504], [3.11, 5.595, 17.093], [7.154, 3.958, 10.514], [8.401, 1.952, 11.535], [10.413, 6.476, 13.551]]}, "structure_after_r2SCAN": {"cell_angstrom": [10.5, 10.5, 29.0], "elements": "O O Si Si O O O O O Si O O O Si Si Si O O Si O Si O O Si O Si O Si O O O O O O O Si Si O Si O Si Si Si O O O Si Si O Si O O O O Si O O Si O O O O O O Si O O O O O Si O Hf O O O O Hf Hf Hf O O O O O Hf O Hf O Hf O O O O Hf Hf O O Hf O O O Hf Hf Hf O O O O Hf O O Hf O O Hf Hf O O O O O O O O Hf O Hf O O O O Hf O O O Hf Hf O Hf O O Hf O O O Gd O O O O O O Gd Sm O Gd O O Sm Gd O Sm Sm", "tags": "01011100010100111110101100111011011000000010000101000001101110110101001122121222111121212111222212121112122211222112112212211112111212212221121211111111111111111111", "positions_angstrom": [[4.548, 9.423, 6.061], [9.844, 3.467, 9.125], [1.286, 8.733, 8.67], [0.71, 2.638, 9.573], [6.266, 2.179, 12.084], [3.586, 0.667, 10.208], [8.358, 1.677, 8.231], [8.595, 7.397, 7.524], [8.01, 4.345, 7.336], [4.399, 6.862, 9.953], [7.079, 8.586, 5.571], [0.446, 1.883, 10.975], [4.397, 6.359, 8.448], [4.321, 5.8, 6.951], [8.775, 9.197, 15.451], [3.219, 9.666, 10.648], [8.767, 8.548, 9.784], [7.696, 6.201, 12.222], [8.279, 5.157, 11.083], [0.946, 1.65, 8.213], [9.33, 7.268, 8.976], [2.76, 8.645, 7.982], [5.98, 1.263, 9.471], [5.816, 3.538, 11.386], [8.089, 6.135, 5.345], [7.242, 4.876, 5.992], [8.994, 10.465, 11.497], [4.436, 1.846, 9.518], [3.069, 9.582, 12.232], [6.336, 0.711, 5.089], [4.117, 8.454, 10.12], [3.307, 5.969, 10.733], [6.229, 2.314, 7.128], [9.624, 10.182, 14.463], [2.771, 3.846, 12.39], [0.662, 1.818, 6.602], [0.393, 9.435, 5.995], [3.767, 2.085, 8.063], [6.037, 2.273, 5.531], [2.039, 2.406, 6.026], [8.977, 3.139, 7.8], [6.831, 1.205, 8.129], [10.019, 1.274, 14.668], [0.237, 0.528, 5.696], [6.647, 10.227, 7.508], [4.456, 2.57, 5.39], [3.451, 2.866, 6.646], [8.571, 8.929, 11.357], [1.895, 8.942, 5.553], [2.267, 4.792, 11.132], [9.952, 2.892, 6.517], [6.951, 3.549, 5.019], [3.434, 4.455, 6.928], [9.718, 8.455, 5.402], [8.378, 7.651, 5.937], [4.606, 3.251, 10.294], [1.823, 3.825, 9.861], [3.227, 8.516, 6.408], [9.739, 8.199, 12.203], [9.278, 4.212, 11.907], [0.299, 4.65, 14.87], [3.613, 6.975, 6.081], [5.536, 4.716, 12.389], [5.878, 6.704, 10.539], [6.135, 9.835, 6.011], [8.897, 5.96, 9.815], [0.512, 7.299, 8.846], [1.046, 5.527, 11.904], [0.296, 9.447, 7.608], [5.799, 5.492, 6.385], [6.357, 7.158, 12.032], [1.627, 9.439, 10.108], [1.609, 0.574, 22.43], [5.444, 9.328, 21.95], [8.707, 5.892, 17.426], [0.241, 0.578, 23.902], [1.049, 9.088, 18.022], [9.446, 2.324, 23.53], [1.608, 7.574, 22.428], [9.446, 9.323, 23.532], [1.46, 8.349, 13.802], [9.522, 4.584, 19.475], [7.281, 0.629, 20.439], [6.728, 9.489, 18.362], [5.489, 7.577, 23.908], [5.585, 9.699, 16.313], [8.301, 0.574, 23.958], [0.549, 5.822, 19.906], [2.721, 2.324, 22.146], [7.667, 5.759, 19.288], [1.663, 4.229, 20.298], [1.818, 0.552, 20.199], [0.242, 7.577, 23.903], [8.301, 4.075, 23.957], [4.193, 9.323, 23.534], [6.858, 7.574, 22.435], [9.284, 7.514, 19.332], [0.194, 5.83, 21.945], [3.49, 2.365, 16.909], [7.969, 2.325, 22.146], [9.14, 2.181, 13.679], [4.985, 7.965, 16.937], [5.29, 7.908, 18.914], [1.608, 4.074, 22.429], [2.367, 9.12, 19.538], [8.3, 7.574, 23.959], [5.489, 0.576, 23.907], [7.97, 5.825, 22.145], [9.247, 9.52, 16.988], [1.951, 2.437, 19.423], [7.972, 9.324, 22.146], [5.49, 4.076, 23.909], [4.193, 5.824, 23.535], [2.002, 1.164, 17.55], [1.005, 1.333, 13.984], [4.194, 2.323, 23.535], [3.46, 8.312, 13.914], [1.386, 7.578, 20.397], [0.194, 9.329, 21.946], [5.443, 5.829, 21.951], [6.936, 7.587, 20.262], [0.241, 4.076, 23.901], [3.048, 4.075, 23.957], [9.537, 10.629, 19.453], [3.914, 2.588, 18.833], [8.644, 2.503, 19.882], [3.184, 6.655, 15.07], [6.858, 0.573, 22.435], [7.25, 4.033, 20.315], [2.022, 3.776, 17.56], [4.147, 9.715, 14.985], [3.049, 0.574, 23.957], [9.943, 7.482, 17.44], [0.194, 2.329, 21.944], [2.722, 9.325, 22.142], [10.496, 2.352, 18.772], [9.445, 5.824, 23.531], [6.857, 4.075, 22.435], [5.442, 2.33, 21.951], [10.601, 0.44, 17.822], [0.913, 6.172, 17.824], [3.048, 7.574, 23.956], [8.118, 9.359, 19.86], [2.721, 5.825, 22.144], [5.052, 1.057, 16.905], [4.106, 3.988, 15.909], [0.565, 3.427, 13.04], [7.614, 2.213, 18.362], [9.996, 1.685, 16.224], [5.088, 7.275, 13.06], [4.242, 9.748, 19.203], [3.398, 7.3, 18.964], [5.908, 5.992, 18.461], [5.648, 1.187, 19.093], [4.076, 4.927, 13.921], [7.062, 8.635, 11.893], [10.313, 4.067, 17.033], [7.215, 9.408, 15.243], [9.371, 7.682, 15.371], [0.697, 10.044, 12.454], [3.328, 5.89, 17.207], [7.167, 4.062, 10.503], [8.366, 2.054, 11.541], [10.532, 6.656, 13.622]]}, "notes_on_the_results": {"known_limit": "Where our DFT code holds a lanthanide's 4f shell in the core, it uses pslibrary's PAW files with an added f projector. That projector was set by agreement with VASP, so a repeat in VASP isn't wholly independent. "}, "run_times": ["melt and quench of 2 cells with the learned potential PET-MAD, 64 runs (164 atoms): 3,923 to 6,856 s each on 4 vCPUs (AMD EPYC).", "r²SCAN relaxation in VASP, 127 runs (164 atoms): 1,276 to 7,498 s each on 16 vCPUs (AMD EPYC, Intel Xeon).", "HSE06 single point in VASP, 4 runs (164 atoms): 1,474 to 2,266 s each on 16 vCPUs (AMD EPYC)."]}